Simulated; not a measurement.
{"property": "hyperfine couplings of a paramagnetic defect, as ESR and ENDOR would see them", "host": "4H-SiC", "formula": "SiC", "defect": "a vacancy of Si next to an interstitial F", "symbol": "v_Si–F_i", "charge": -2, "spin_S": "1/2", "lies_on": "the quasi-cubic site of Si", "method": "Every coupling is calculated by DFT, and not measured, in the plane-wave PAW program VASP 6.6.1 (a patched build), with the tensors as in Szász, Hornos, Marsman and Gali (Phys. Rev. B 88, 075202). Each is under its method's name: the screened hybrid HSE06; DD-PBE0, an unscreened hybrid with a share of 1/ε∞ = 0.151 of exact exchange (with ε∞ from r²SCAN in our DFT code); the meta-GGA r²SCAN; or the GGA PBEsol. With less exact exchange a trapped carrier tends to spread further. The cell has 160 sites, on r²SCAN's lattice from our DFT code, with the Γ point alone, a cutoff of 400 eV and the PAW files C, F and Si_GW. The starting structure and the spin came from an earlier search over sites, shapes and spins, in r²SCAN and HSE06 in our DFT code. HSE06 relaxed it at that spin, aiming at forces under 0.05 eV/Å. Each method was then made self-consistent at that one structure and spin, from HSE06's orbitals. To show the one k-point's error, which is probably smaller in the hybrids, PBEsol was also run on a 2×2×2 Monkhorst–Pack mesh. The contact term includes VASP's perturbative term for the core's polarisation at C and F, which VASP finds with a GGA's potential in every method. It leaves out the frozen core's polarisation at Si. The calculation is scalar-relativistic, with no spin–orbit coupling, and so has no g shift and no orbital term. It has no vibrations either. Nuclear spins, moments and abundances are from EasySpin's table, after Stone (IAEA INDC(NDS)-0658 and 0650).", "lab_check": "For nuclei other than transition-metal guests' own, the method passed its check against 73 measured couplings of 45 centres: HSE06's median error in a coupling's size was 7%, with 65 within 30%. DD-PBE0's was 7%, r²SCAN's 10% and PBEsol's 19%. HSE06's median error in 16 measured quadrupole couplings' sizes was 8%, and 58 of 71 centres had the point group of their source's model. Signs weren't checked, and many of the measured values were read from abstracts or from others' tables. Another 8 measured centres have no finished calculation.", "known_error": "In tests in HSE06 on a few centres, the largest coupling of the atom with the most spin changed by up to 7% in a cell twice as large (5 centres, in SiC, AlN, Si₃N₄ and HfO₂), by up to 3% with a higher cutoff and finer grids (9 centres), and by under 1% when relaxed further (10). In the first two of those tests, weaker couplings changed by up to 11% and 6%. All of those were at the Γ point. For five more centres in smaller cells of InGaZnO₄, In₂O₃ and ZnO, three of them at a mean-value point, the higher cutoff and finer grids changed none by over 4%. In narrower gaps the spin reaches further, and the errors are larger: for Se⁺ in Si, in PBEsol, 512 sites on a mesh changed the nearest Si's coupling by about 20%, and a weaker one by over a factor of two. Each PAW file was tested on a few small radicals or free ions, against all-electron X2C in PySCF in the same functional, with the coupling's operator by our own code. Each isotope below has VASP's error in a for the worst test with s-like spin, and for the worst with pure p or d spin, whose a comes from polarisation alone, where there was such a test. Those errors are percentages of the all-electron HSE06 value, and a positive one lies on the side away from zero. With p or d spin, much of r²SCAN's and PBEsol's difference from HSE06 in a is this error in the core's treatment, so b and the atoms' spins compare the functionals more fairly. The field gradients weren't tested in that way. Quadrupole couplings of B, Zn, Ga, Ge and In may be somewhat off. Searching 61 defects again, with three times the random moves, found a lower state at 7 of their 183 stable charges (4%).", "definitions": "Couplings are for H = S·A·I, with the state's whole spin S, and include the sign of the isotope's magnetic moment. The isotropic part a is the contact term. The axial part b is half of the dipolar principal value of largest size, so an axial tensor has a + 2b along its axis and a − b across it. At g = 2, 28.0 MHz splits a line by 1 mT. Vzz is the electric field gradient's principal value of largest size, and η is |Vxx − Vyy|/|Vzz|. In the methods other than HSE06, b and Vzz are from the principal values whose axes lie nearest to HSE06's. An atom's spin is the net spin, in electrons, of all the space that is nearer to it than to any other atom, so a vacancy's is shared among its neighbours. The parts by angular momentum are those within its PAW sphere, which misses much of a diffuse orbital and can take in some of a neighbour's. Places are in Å from the defect's middle. They and the axes are in the Cartesian frame of the primitive cell below. A small v is a vacancy.", "structure_in_HSE06": {"in_words": "One F lies 0.72 Å from a 4-fold site of Si, with 1 C at 1.42 Å.", "atoms_as_element_x_y_z_spin": ["F 0.00 0.00 0.00 0.04", "C -0.01 0.16 1.41 0.00", "C -0.01 -1.88 -1.44 0.67", "C -1.76 1.19 -1.42 0.05", "C 1.76 1.20 -1.42 0.05", "Si 1.57 -0.72 1.89 0.00", "Si -1.59 -0.72 1.89 0.00"]}, "spin_on_all_atoms_by_element": {"HSE06": {"C": 0.92, "F": 0.04, "Si": 0.04}, "DD-PBE0": {"C": 0.91, "F": 0.04, "Si": 0.05}, "r²SCAN": {"C": 0.93, "F": 0.04, "Si": 0.03}, "PBEsol": {"C": 0.88, "F": 0.04, "Si": 0.08}, "PBEsol on the mesh": {"C": 0.87, "F": 0.05, "Si": 0.08}}, "isotopes": {"¹⁹F": {"I": "1/2", "γ/2π_MHz/T": 40.078, "natural_abundance_percent": 100.0, "tests_on_radicals": {"with s-like spin": {"all_electron_a_in_HSE06_MHz": 999, "VASP's_error_percent": {"HSE06": -1, "r²SCAN": 7, "PBEsol": 0}}, "with pure p spin": {"all_electron_a_in_HSE06_MHz": 153, "VASP's_error_percent": {"HSE06": 32, "r²SCAN": 205, "PBEsol": 59}}, "VASP's_error_in_b_in_HSE06_percent": 1}}, "¹³C": {"I": "1/2", "γ/2π_MHz/T": 10.708, "natural_abundance_percent": 1.07, "tests_on_radicals": {"with s-like spin": {"all_electron_a_in_HSE06_MHz": 288, "VASP's_error_percent": {"HSE06": 1, "r²SCAN": 9, "PBEsol": 5}}, "with pure p spin": {"all_electron_a_in_HSE06_MHz": 83.2, "VASP's_error_percent": {"HSE06": 5, "r²SCAN": 40, "PBEsol": 19}}, "VASP's_error_in_b_in_HSE06_percent": 3}}, "²⁹Si": {"I": "1/2", "γ/2π_MHz/T": -8.465, "natural_abundance_percent": 4.6832, "tests_on_radicals": {"with s-like spin": {"all_electron_a_in_HSE06_MHz": -416, "VASP's_error_percent": {"HSE06": 1, "r²SCAN": -5, "PBEsol": 2}}, "with pure p spin": {"all_electron_a_in_HSE06_MHz": -145, "VASP's_error_percent": {"HSE06": 3, "r²SCAN": -15, "PBEsol": 8}}, "VASP's_error_in_b_in_HSE06_percent": -1}}}, "about_the_shells": "No symmetry was imposed on the runs. The approximate point group has those of the crystal's operations that keep the nearby atoms within 0.07 Å (0.2 Å in a flexible network, if its bonds match), and the main spins and their couplings within 15%, in HSE06 or on a mesh if one was run. Spins and tensors are averaged over it, since the supercell and its k-point often have less symmetry than the defect. Where they split like nuclei by more than that, the group found is too low. A shell is the nuclei of one element that lie about as far from the defect's middle and whose principal values match within about 5% of the largest, by symmetry or by chance. Its values are their mean, and its place, neighbours and axis are those of one of them. Only the defect's own atoms, those with the most spin and the most strongly coupled are given, and none that lies nearly as close to the defect's image in the next cell. The values are for one frozen structure, whose spin can be gathered on fewer atoms than ESR finds. A real centre that hops or tunnels between like distortions shows their average, and one on another of the host's sites may differ.", "approximate_point_group": "Cs", "shells": [{"nucleus": "¹⁹F", "count": 1, "role": "the defect's own", "place_Å": "0.00 0.00 0.00", "from_the_nearest_atom_with_the_most_spin_Å": 2.37, "neighbours": "1 C at 1.42 Å", "spin_on_each_atom": {"HSE06": 0.039, "DD-PBE0": 0.04, "r²SCAN": 0.04, "PBEsol": 0.044, "PBEsol on the mesh": 0.046}, "spin_in_its_sphere_in_HSE06": {"s": 0.001, "p": 0.028}, "isotropic_a_MHz": {"HSE06": 129, "DD-PBE0": 86.6, "r²SCAN": 126, "PBEsol": 28.1, "PBEsol on the mesh": 45.0}, "core's_part_of_a_in_HSE06_MHz": -43.9, "axial_b_MHz": {"HSE06": 60.8, "DD-PBE0": 64.5, "r²SCAN": 64.9, "PBEsol": 70.9, "PBEsol on the mesh": 69.2}, "principal_values_in_HSE06_MHz": [250, 71.8, 63.7], "axis_of_b_in_HSE06": "0.00 0.99 0.16"}, {"nucleus": "¹³C", "count": 1, "role": "the one with the most spin in HSE06", "place_Å": "-0.01 -1.88 -1.44", "neighbours": "3 Si at 1.82 to 1.83 Å", "spin_on_each_atom": {"HSE06": 0.669, "DD-PBE0": 0.623, "r²SCAN": 0.642, "PBEsol": 0.514, "PBEsol on the mesh": 0.509}, "spin_in_its_sphere_in_HSE06": {"s": 0.025, "p": 0.345}, "isotropic_a_MHz": {"HSE06": 94.9, "DD-PBE0": 82.6, "r²SCAN": 137, "PBEsol": 61.3, "PBEsol on the mesh": 61.3}, "core's_part_of_a_in_HSE06_MHz": -70.6, "axial_b_MHz": {"HSE06": 61.0, "DD-PBE0": 57.6, "r²SCAN": 60.5, "PBEsol": 46.9, "PBEsol on the mesh": 46.3}, "principal_values_in_HSE06_MHz": [217, 33.9, 33.8], "axis_of_b_in_HSE06": "0.00 0.94 0.34"}, {"nucleus": "²⁹Si", "count": 1, "place_Å": "-0.01 -1.59 -3.24", "from_the_nearest_atom_with_the_most_spin_Å": 1.83, "neighbours": "4 C at 1.83 to 1.90 Å", "spin_on_each_atom": {"HSE06": 0.016, "DD-PBE0": 0.017, "r²SCAN": 0.012, "PBEsol": 0.019, "PBEsol on the mesh": 0.018}, "spin_in_its_sphere_in_HSE06": {"s": -0.004, "p": -0.008, "d": 0.014}, "isotropic_a_MHz": {"HSE06": 33.1, "DD-PBE0": 29.0, "r²SCAN": 31.4, "PBEsol": 20.6, "PBEsol on the mesh": 20.8}, "axial_b_MHz": {"HSE06": 1.13, "DD-PBE0": 0.98, "r²SCAN": 1.11, "PBEsol": 0.72, "PBEsol on the mesh": 0.73}, "principal_values_in_HSE06_MHz": [35.4, 32.9, 31.1], "axis_of_b_in_HSE06": "0.00 0.51 0.86"}, {"nucleus": "²⁹Si", "count": 2, "place_Å": "-1.57 -2.48 -0.70", "from_the_nearest_atom_with_the_most_spin_Å": 1.82, "neighbours": "4 C at 1.82 to 1.90 Å", "spin_on_each_atom": {"HSE06": 0.005, "DD-PBE0": 0.005, "r²SCAN": 0.001, "PBEsol": 0.007, "PBEsol on the mesh": 0.007}, "spin_in_its_sphere_in_HSE06": {"s": -0.004, "p": -0.009, "d": 0.01}, "isotropic_a_MHz": {"HSE06": 32.4, "DD-PBE0": 28.1, "r²SCAN": 30.8, "PBEsol": 20.4, "PBEsol on the mesh": 20.3}, "axial_b_MHz": {"HSE06": 0.61, "DD-PBE0": 0.47, "r²SCAN": 0.5, "PBEsol": 0.28, "PBEsol on the mesh": 0.33}, "principal_values_in_HSE06_MHz": [33.7, 32.1, 31.6], "axis_of_b_in_HSE06": "0.64 0.76 -0.07"}, {"nucleus": "¹³C", "count": 2, "place_Å": "-1.56 -4.28 -1.31", "from_the_nearest_atom_with_the_most_spin_Å": 2.86, "neighbours": "4 Si at 1.86 to 1.90 Å", "spin_on_each_atom": {"HSE06": 0.035, "DD-PBE0": 0.035, "r²SCAN": 0.035, "PBEsol": 0.035, "PBEsol on the mesh": 0.032}, "spin_in_its_sphere_in_HSE06": {"s": 0.003, "p": 0.019}, "isotropic_a_MHz": {"HSE06": 16.8, "DD-PBE0": 15.0, "r²SCAN": 18.0, "PBEsol": 12.0, "PBEsol on the mesh": 14.8}, "core's_part_of_a_in_HSE06_MHz": -3.75, "axial_b_MHz": {"HSE06": 3.93, "DD-PBE0": 3.95, "r²SCAN": 4.04, "PBEsol": 3.82, "PBEsol on the mesh": 3.39}, "principal_values_in_HSE06_MHz": [24.6, 12.9, 12.8], "axis_of_b_in_HSE06": "0.38 0.93 -0.01"}, {"nucleus": "¹³C", "count": 2, "place_Å": "1.76 1.20 -1.42", "from_the_nearest_atom_with_the_most_spin_Å": 3.55, "neighbours": "3 Si at 1.77 Å", "spin_on_each_atom": {"HSE06": 0.052, "DD-PBE0": 0.065, "r²SCAN": 0.065, "PBEsol": 0.092, "PBEsol on the mesh": 0.092}, "spin_in_its_sphere_in_HSE06": {"s": 0.002, "p": 0.028}, "isotropic_a_MHz": {"HSE06": 9.01, "DD-PBE0": 9.48, "r²SCAN": 12.7, "PBEsol": 10.5, "PBEsol on the mesh": 12.0}, "core's_part_of_a_in_HSE06_MHz": -5.76, "axial_b_MHz": {"HSE06": 5.24, "DD-PBE0": 6.43, "r²SCAN": 6.45, "PBEsol": 8.53, "PBEsol on the mesh": 8.41}, "principal_values_in_HSE06_MHz": [19.5, 3.8, 3.74], "axis_of_b_in_HSE06": "0.73 0.63 -0.27"}, {"nucleus": "¹³C", "count": 2, "place_Å": "-1.56 -2.49 -3.87", "from_the_nearest_atom_with_the_most_spin_Å": 2.94, "neighbours": "4 Si at 1.87 to 1.90 Å", "spin_on_each_atom": {"HSE06": 0.01, "DD-PBE0": 0.01, "r²SCAN": 0.011, "PBEsol": 0.01, "PBEsol on the mesh": 0.011}, "spin_in_its_sphere_in_HSE06": {"s": 0.001, "p": 0.006}, "isotropic_a_MHz": {"HSE06": 5.79, "DD-PBE0": 5.6, "r²SCAN": 6.5, "PBEsol": 5.13, "PBEsol on the mesh": 5.49}, "core's_part_of_a_in_HSE06_MHz": -1.05, "axial_b_MHz": {"HSE06": 1.52, "DD-PBE0": 1.49, "r²SCAN": 1.57, "PBEsol": 1.36, "PBEsol on the mesh": 1.39}, "principal_values_in_HSE06_MHz": [8.83, 4.36, 4.19], "axis_of_b_in_HSE06": "0.73 0.18 0.66"}, {"nucleus": "²⁹Si", "count": 2, "caution": "Some of these results are doubtful; see the notes after them.", "place_Å": "-3.09 -5.16 -0.69", "from_the_nearest_atom_with_the_most_spin_Å": 4.55, "neighbours": "4 C at 1.86 to 1.89 Å", "spin_on_each_atom": {"HSE06": 0.007, "DD-PBE0": 0.007, "r²SCAN": 0.007, "PBEsol": 0.007, "PBEsol on the mesh": 0.008}, "spin_in_its_sphere_in_HSE06": {"p": 0.004, "d": 0.001}, "isotropic_a_MHz": {"HSE06": -2.31, "DD-PBE0": -1.49, "r²SCAN": -2.71, "PBEsol": -1.28, "PBEsol on the mesh": -7.45}, "axial_b_MHz": {"HSE06": -1.68, "DD-PBE0": -1.69, "r²SCAN": -1.7, "PBEsol": -1.68, "PBEsol on the mesh": -1.42}, "principal_values_in_HSE06_MHz": [-5.67, -0.66, -0.61], "axis_of_b_in_HSE06": "0.80 0.54 -0.26", "notes_on_the_results": {"caution": ["Between the one k-point and the mesh, PBEsol differs by over a third in this shell's largest hyperfine coupling, so every method is rough there."]}}], "agreement_between_methods": {"about": "Each is against HSE06. The overlap is 1 − Σ|s − s′|/Σ(|s| + |s′|) over all atoms, and is 1 where their spins are the same. The counts and the mean are over the shells above that have a principal value of 5 MHz or more in HSE06, and the mean is of the changes' sizes, in the principal value whose axis lies nearest to that of HSE06's largest.", "DD-PBE0": {"overlap_of_the_atoms'_spins": 0.95, "shells_with_the_same_sign_of_a": "8 of 8", "same_strongest_shell": true, "mean_change_in_the_largest_principal_value_percent": 11}, "r²SCAN": {"overlap_of_the_atoms'_spins": 0.96, "shells_with_the_same_sign_of_a": "8 of 8", "same_strongest_shell": false, "mean_change_in_the_largest_principal_value_percent": 11}, "PBEsol": {"overlap_of_the_atoms'_spins": 0.85, "shells_with_the_same_sign_of_a": "8 of 8", "same_strongest_shell": true, "mean_change_in_the_largest_principal_value_percent": 28}}, "host_crystal": {"space_group": "P6_3mc", "primitive_cell_Å": ["3.0779 0.0000 0.0000", "-1.5390 2.6655 0.0000", "0.0000 0.0000 10.0772"], "supercell_matrix": [[0, 4, 0], [2, -1, -1], [-5, -2, 0]], "nearest_image_Å": 12.3}, "run_times": ["a rough start in PBEsol or PBEsol+U, an HSE06 relaxation, and the couplings in HSE06 and then in the three other methods, and in PBEsol on a mesh, in VASP (160 atoms): 5,029 s on 16 vCPUs (AMD EPYC)."]}